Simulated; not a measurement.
{"formula": "Mg2Al2Se5", "space_group": "P-3m1", "property": "surface energy and band edges", "of": {"face": "(0 0 0 1)", "termination": "Se, with Al at 1.05 Å beneath it as cut"}, "method": {"name": "r²SCAN+rVV10 on a slab, with HSE06 for the band edges that are marked so", "program": "dft", "known_error": "In our tests on ten faces, ionisation energies were on average 0.4 eV off in HSE06 and 0.8 in r²SCAN, and up to 1.1 and 1.7 too low (MgO), and seven faces' affinities 0.3 and 0.4 eV off on average, and up to 0.9 and 1.2; the surface energy is untested."}, "notes": ["Layers, chains or molecules can stay where the learned potential left them, with forces under the limit, so the outer atoms' moves are unsure.", "The cut breaks no bond between nearest neighbours.", "The slab is bare and stoichiometric. A learned potential (PET-OMat) chose its cut and starting positions, from which r²SCAN+rVV10 relaxed it, with its middle held. A reconstruction may have been missed.", "The remaining notes are on the crystal's structure and ground state.", "The gap in r²SCAN+rVV10 is typically 20 to 30% too narrow, by our tests."], "values": {"surface_energy_J_per_m2": 0.12, "cleavage_energy_meV_per_A2": 15.0, "ionisation_energy_eV": 5.18, "electron_affinity_eV": 3.35, "ionisation_energy_hse06_eV": 5.42, "electron_affinity_hse06_eV": 3.28, "gap_at_face_eV": 1.82, "tensile_surface_stress_averaged_over_directions_N_per_m": 0.1, "outer_atoms_move_out_from_slab_middle_A": {"Se": 0.0}}, "structure": {"cell": {"a": 3.873, "c": 16.034}, "sites": [["Mg", "2d", "1/3", "2/3", 0.099], ["Al", "2d", "1/3", "2/3", 0.67], ["Se", "1a", 0, 0, 0], ["Se", "2d", "1/3", "2/3", 0.3956], ["Se", "2d", "1/3", "2/3", 0.8126]], "relaxed_in": "r²SCAN+rVV10", "starting_structure": "a calculated one from the Materials Project", "slab": {"atoms": 18, "thickness_A": 32.1, "surface_cell": {"a": 3.87, "b": 3.87, "gamma": 120.0}}}, "ground_state": {"method": "r²SCAN+rVV10", "program": "dft", "energy_above_hull_meV_per_atom": 17, "magnetic_order": "none"}, "run_times": {"this_property": ["The learned potential PET-OMat, first guess at the structure, which DFT may not use (9 atoms): 8 s on 4 vCPUs (AMD EPYC).", "The learned potential PET-OMat, screening and relaxations of candidate slabs (at most 128 atoms, 14 faces): 5.7 min on 16 vCPUs (AMD EPYC).", "r²SCAN+rVV10 relaxation in a fixed cell (9 atoms, 25 k-points, cell with vacuum, 2 steps): 5 s on 4 vCPUs (AMD EPYC 9R45).", "r²SCAN+rVV10 relaxation in a fixed cell (18 atoms, 25 k-points, cell with vacuum, 2 steps): 9 s on 16 vCPUs (AMD EPYC).", "r²SCAN+rVV10 single point, 4 runs: from 5 s (9 atoms, 72 k-points) to 21 s (18 atoms, 36 k-points, cell with vacuum) on 4 vCPUs, summing to 42 s.", "r²SCAN+rVV10 single point with band energies (18 atoms, 36 k-points, bands at 16 k-points, cell with vacuum): 10 s on 16 vCPUs (AMD EPYC).", "r²SCAN+rVV10 single point with band energies, 2 runs (9 atoms, bands at 1 k-point): 7 s (36 k-points) and 9 s (72 k-points) on 4 vCPUs (AMD EPYC).", "HSE06 single point with band energies (9 atoms, 72 k-points, bands at 1 k-point): 21 s on 16 vCPUs (Intel Xeon).", "HSE06 single point (9 atoms, 16 k-points, cell with vacuum): 17 s on 16 vCPUs (AMD EPYC).", "Together these used 1.9 vCPU-hours."]}}